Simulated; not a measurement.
{"series": "A free film of monoclinic (P2₁/c) Hf0.5Zr0.5O2 with (-111) faces, 3 layers of cations thick, at its crystal's own lattice, with both faces ended alike", "what_changes": "the ending", "about": "These values are gathered from the members' own records, and the series may have further members that aren't given here. A pair of members is compared in the methods that have both. The methods disagree on it if two put it in opposite orders, each by more than any stated margin, and it's otherwise too close to tell if one is within that margin. Signs are counted likewise. A percentage is null where the mean size is within the margin. Agreement between methods doesn't show that they're right.", "quantities": [{"quantity": "the film's gap, in eV", "methods_and_checks": [{"for": ["bare"], "about": "Single points, in VASP unless another code is named, on r²SCAN+rVV10 structures that the learned potential PET-MAD searched, at 0 K with static nuclei. One-shot HSE06 is HSE06's energy and levels on r²SCAN+rVV10's orbitals, without self-consistency. The crystals' ionisation energies in HSE06, one-shot or self-consistent, against 9 from photoemission on oxides and GaN: 7% off on average (our mark is 10%), and 3 are too large in size; the changes between them are 71% off (mark 50%), and 24 of 27 go the right way. This missed our marks. A search with twice the effort, from another seed, found a lower form, by over 0.02 J/m², in 0 of 40 bare films that keep their phase. The largest gain was 0.00 J/m², or 0% of their mean surface energy. The records give the forms so found, but a film with no such start may have missed as much. One-shot gaps are wider than self-consistent ones by 10% in TiO2, 32% in CeO2, and within 5% of them in our other compounds that had both."}, {"for": ["4 × (H2O taken up) on each face"], "about": "Single points, in VASP unless another code is named, on r²SCAN+rVV10 structures that the learned potential PET-MAD searched, at 0 K with static nuclei. One-shot HSE06 is HSE06's energy and levels on r²SCAN+rVV10's orbitals, without self-consistency. The crystals' ionisation energies in HSE06, one-shot or self-consistent, against 9 from photoemission on oxides and GaN: 7% off on average (our mark is 10%), and 3 are too large in size; the changes between them are 71% off (mark 50%), and 24 of 27 go the right way. This missed our marks. A search with twice the effort, from another seed, found a lower form, by over 0.02 J/m², in 3 of 34 films with an ending or moved ions that keep their phase. The largest gain was 0.09 J/m², or 8% of their mean surface energy. The records give the forms so found, but a film with no such start may have missed as much. With hydrogen on the faces, the levels depend on which of several nearly tied arrangements is lowest. In 33 of our first 94 watered films with several forms, those within 0.1 eV of each other differed by over 0.5 eV in the vacuum's step, and by up to 1.9 eV, or 30% of an ionisation energy. One-shot gaps are wider than self-consistent ones by 10% in TiO2, 32% in CeO2, and within 5% of them in our other compounds that had both."}, {"for": ["4 × (O replaced by 2 F) on each face"], "about": "Single points, in VASP unless another code is named, on r²SCAN+rVV10 structures that the learned potential PET-MAD searched, at 0 K with static nuclei. One-shot HSE06 is HSE06's energy and levels on r²SCAN+rVV10's orbitals, without self-consistency. The crystals' ionisation energies in HSE06, one-shot or self-consistent, against 9 from photoemission on oxides and GaN: 7% off on average (our mark is 10%), and 3 are too large in size; the changes between them are 71% off (mark 50%), and 24 of 27 go the right way. This missed our marks. A search with twice the effort, from another seed, found a lower form, by over 0.02 J/m², in 3 of 34 films with an ending or moved ions that keep their phase. The largest gain was 0.09 J/m², or 8% of their mean surface energy. The records give the forms so found, but a film with no such start may have missed as much. One-shot gaps are wider than self-consistent ones by 10% in TiO2, 32% in CeO2, and within 5% of them in our other compounds that had both."}], "members": [{"member": "bare", "r²SCAN+rVV10": 4.17, "one-shot HSE06": 5.37, "HSE06": 5.26}, {"member": "4 × (H2O taken up) on each face", "note": "Some of its molecules are on no cation, and its levels depend on how those are turned, so they aren't compared."}, {"member": "4 × (O replaced by 2 F) on each face", "r²SCAN+rVV10": 4.98, "one-shot HSE06": 6.23, "HSE06": 6.14}], "agreement": {"margin": 0.05, "all methods": {"on_each_member's_sign": {"agree": 2, "disagree": 0}, "on_each_pair's_order": {"agree": 1, "disagree": 0}}, "one-shot HSE06 against r²SCAN+rVV10": {"on_each_member's_sign": {"agree": 2, "disagree": 0}, "on_each_pair's_order": {"agree": 1, "disagree": 0}, "mean_difference": 1.23, "mean_absolute_difference_as_percent_of_the_mean_size": 26.8, "mean_absolute_difference_in_changes_between_members_as_percent_of_their_mean_size": 6.2}, "HSE06 against r²SCAN+rVV10": {"on_each_member's_sign": {"agree": 2, "disagree": 0}, "on_each_pair's_order": {"agree": 1, "disagree": 0}, "mean_difference": 1.12, "mean_absolute_difference_as_percent_of_the_mean_size": 24.6, "mean_absolute_difference_in_changes_between_members_as_percent_of_their_mean_size": 8.6}}}, {"quantity": "the crystal's ionisation energy through the film's faces, as their mean, in eV", "methods_and_checks": [{"for": ["bare"], "about": "Single points, in VASP unless another code is named, on r²SCAN+rVV10 structures that the learned potential PET-MAD searched, at 0 K with static nuclei. One-shot HSE06 is HSE06's energy and levels on r²SCAN+rVV10's orbitals, without self-consistency. The crystals' ionisation energies in HSE06, one-shot or self-consistent, against 9 from photoemission on oxides and GaN: 7% off on average (our mark is 10%), and 3 are too large in size; the changes between them are 71% off (mark 50%), and 24 of 27 go the right way. This missed our marks. A search with twice the effort, from another seed, found a lower form, by over 0.02 J/m², in 0 of 40 bare films that keep their phase. The largest gain was 0.00 J/m², or 0% of their mean surface energy. The records give the forms so found, but a film with no such start may have missed as much. One-shot gaps are wider than self-consistent ones by 10% in TiO2, 32% in CeO2, and within 5% of them in our other compounds that had both."}, {"for": ["4 × (H2O taken up) on each face"], "about": "Single points, in VASP unless another code is named, on r²SCAN+rVV10 structures that the learned potential PET-MAD searched, at 0 K with static nuclei. One-shot HSE06 is HSE06's energy and levels on r²SCAN+rVV10's orbitals, without self-consistency. The crystals' ionisation energies in HSE06, one-shot or self-consistent, against 9 from photoemission on oxides and GaN: 7% off on average (our mark is 10%), and 3 are too large in size; the changes between them are 71% off (mark 50%), and 24 of 27 go the right way. This missed our marks. A search with twice the effort, from another seed, found a lower form, by over 0.02 J/m², in 3 of 34 films with an ending or moved ions that keep their phase. The largest gain was 0.09 J/m², or 8% of their mean surface energy. The records give the forms so found, but a film with no such start may have missed as much. With hydrogen on the faces, the levels depend on which of several nearly tied arrangements is lowest. In 33 of our first 94 watered films with several forms, those within 0.1 eV of each other differed by over 0.5 eV in the vacuum's step, and by up to 1.9 eV, or 30% of an ionisation energy. One-shot gaps are wider than self-consistent ones by 10% in TiO2, 32% in CeO2, and within 5% of them in our other compounds that had both."}, {"for": ["4 × (O replaced by 2 F) on each face"], "about": "Single points, in VASP unless another code is named, on r²SCAN+rVV10 structures that the learned potential PET-MAD searched, at 0 K with static nuclei. One-shot HSE06 is HSE06's energy and levels on r²SCAN+rVV10's orbitals, without self-consistency. The crystals' ionisation energies in HSE06, one-shot or self-consistent, against 9 from photoemission on oxides and GaN: 7% off on average (our mark is 10%), and 3 are too large in size; the changes between them are 71% off (mark 50%), and 24 of 27 go the right way. This missed our marks. A search with twice the effort, from another seed, found a lower form, by over 0.02 J/m², in 3 of 34 films with an ending or moved ions that keep their phase. The largest gain was 0.09 J/m², or 8% of their mean surface energy. The records give the forms so found, but a film with no such start may have missed as much. One-shot gaps are wider than self-consistent ones by 10% in TiO2, 32% in CeO2, and within 5% of them in our other compounds that had both."}], "members": [{"member": "bare", "r²SCAN+rVV10": 7.2, "one-shot HSE06": 7.93, "HSE06": 7.89}, {"member": "4 × (H2O taken up) on each face", "note": "Some of its molecules are on no cation, and its levels depend on how those are turned, so they aren't compared."}, {"member": "4 × (O replaced by 2 F) on each face", "r²SCAN+rVV10": 9.57, "one-shot HSE06": 10.3, "HSE06": 10.43}], "agreement": {"margin": 0.05, "all methods": {"on_each_member's_sign": {"agree": 2, "disagree": 0}, "on_each_pair's_order": {"agree": 1, "disagree": 0}}, "one-shot HSE06 against r²SCAN+rVV10": {"on_each_member's_sign": {"agree": 2, "disagree": 0}, "on_each_pair's_order": {"agree": 1, "disagree": 0}, "mean_difference": 0.73, "mean_absolute_difference_as_percent_of_the_mean_size": 8.7, "mean_absolute_difference_in_changes_between_members_as_percent_of_their_mean_size": 0.0}, "HSE06 against r²SCAN+rVV10": {"on_each_member's_sign": {"agree": 2, "disagree": 0}, "on_each_pair's_order": {"agree": 1, "disagree": 0}, "mean_difference": 0.775, "mean_absolute_difference_as_percent_of_the_mean_size": 9.2, "mean_absolute_difference_in_changes_between_members_as_percent_of_their_mean_size": 7.2}}}, {"quantity": "the mean surface stress, in N/m", "methods_and_checks": [{"for": ["bare"], "about": "Single points, in VASP unless another code is named, on r²SCAN+rVV10 structures that the learned potential PET-MAD searched, at 0 K with static nuclei. One-shot HSE06 is HSE06's energy and levels on r²SCAN+rVV10's orbitals, without self-consistency. It hasn't been checked against measurements. A search with twice the effort, from another seed, found a lower form, by over 0.02 J/m², in 0 of 40 bare films that keep their phase. The largest gain was 0.00 J/m², or 0% of their mean surface energy. The records give the forms so found, but a film with no such start may have missed as much."}, {"for": ["4 × (H2O taken up) on each face", "4 × (O replaced by 2 F) on each face"], "about": "Single points, in VASP unless another code is named, on r²SCAN+rVV10 structures that the learned potential PET-MAD searched, at 0 K with static nuclei. One-shot HSE06 is HSE06's energy and levels on r²SCAN+rVV10's orbitals, without self-consistency. It hasn't been checked against measurements. A search with twice the effort, from another seed, found a lower form, by over 0.02 J/m², in 3 of 34 films with an ending or moved ions that keep their phase. The largest gain was 0.09 J/m², or 8% of their mean surface energy. The records give the forms so found, but a film with no such start may have missed as much."}], "members": [{"member": "bare", "r²SCAN+rVV10": 3.01}, {"member": "4 × (H2O taken up) on each face", "note": "Some of its molecules are on no cation, and its levels depend on how those are turned, so they aren't compared.", "r²SCAN+rVV10": 1.45}, {"member": "4 × (O replaced by 2 F) on each face", "r²SCAN+rVV10": -0.78}]}]}